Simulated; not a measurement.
{"formula": "KNaPuCl6", "space_group": "P-31c", "property": "refractive index and optical absorption", "method": {"name": "r²SCAN+rVV10 by independent particles, moved to HSE06's gap, without excitons, local fields, phonons or spin–orbit coupling", "program": "dft", "known_error": "We have no test on magnets, and in our tests on 54 other crystals with direct gaps over 1.2 eV, it missed the refractive index measured below the gap by 3% on average."}, "notes": ["Spin–orbit coupling, which is left out, splits a partly filled f shell, and may change the gap and this spectrum markedly.", "The onsets share the error of HSE06's gap. We have no test on such magnets, and in our tests on four magnetic dioxides of actinides HSE06 missed the measured gap by 0.3 eV on average.", "The remaining notes are on the crystal's structure and ground state.", "A partly filled 5f shell has several states in r²SCAN, and a calculation can end in one that is up to 0.1 eV per atom above the lowest, with another gap and another ranking of the magnetic orders.", "r²SCAN puts the filled 5f levels of plutonium too high and the empty ones too low, so the real gap may be much wider than r²SCAN's, as it was by 1.5 to 2 eV in our tests of three dioxides.", "r²SCAN+rVV10 can choose the wrong magnetic order, or give one to a crystal that really has none."], "caution": "Some of these results are doubtful; see the notes after them.", "values": {"refractive_index_at_long_wavelengths": 1.68, "electronic_permittivity": 2.81, "refractive_index_at_589_nm": 1.71, "refractive_index_at_589_nm_by_polarisation": {"across c": 1.72, "along c": 1.69}, "birefringence_at_long_wavelengths": 0.039, "birefringence_at_589_nm": 0.048, "abbe_number": 25, "onset_of_direct_absorption_at_1_per_μm_eV": 2.98, "onset_above_band_gap_eV": 0.1, "onset_of_direct_absorption_at_10_per_μm_eV": 4.1, "direct_absorption_at_589_nm_per_μm": 0, "efficiency_of_an_ideal_solar_cell_0.5_μm_thick_by_direct_absorption_percent": 2.2}, "structure": {"cell": {"a": 7.035, "c": 12.753}, "sites": [["K", "2b", 0, 0, 0], ["Na", "2c", "1/3", "2/3", 0.25], ["Pu", "2d", "2/3", "1/3", 0.25], ["Cl", "12i", 0.0179, 0.3739, 0.6341]], "relaxed_in": "r²SCAN+rVV10", "starting_structure": "a calculated one from the Alexandria database"}, "ground_state": {"method": "r²SCAN+rVV10", "program": "dft", "energy_above_hull_meV_per_atom": 10, "magnetic_order": "ferromagnetic", "kind_of_order_is_decided_in_this_method": false}, "notes_on_the_results": {"notes": ["Every transition is moved up by 1.67 eV, which makes the least direct gap 2.91 eV, as in HSE06. The band gap in HSE06 is 2.88 eV, and without phonons nothing is absorbed between the two.", "The transition across r²SCAN+rVV10's least direct gap, at Γ, is forbidden or nearly so: its Kane energy 2|p|²/m is under 0.01 eV. The first transition at that point whose mean Kane energy is 1 eV or more lies 3.03 eV higher.", "Some polarisation reaches 1 per μm at 2.95 eV, and at 3.78 eV all of them do, a spread of 0.83 eV. By axis, it is first reached at 2.97 eV across c and 3.71 eV along c. In between, the strongest absorption falls back to 0.01 per μm, at 3.10 eV.", "Up to 10 eV, the mean ε₂, smoothed by 0.1 eV, has peaks of 0.94 at 4.2 eV, 2.3 at 6.0 eV, 2.7 at 7.3 eV and 3.0 at 9.0 eV.", "Sunlight (AM1.5G) offers 2.5 mA/cm² above the band gap of 2.88 eV, of which a film 500 nm thick on a mirror, with no reflection at its front, absorbs 0.9. With only the radiative loss of a perfect absorber with that gap, a film's efficiency would be 2.2%. That is as uncertain as the absorption near the edge.", "The shift exceeds the gap that it corrects, so the strength of the absorption near the edge is uncertain. Where that absorption is strong, the index is uncertain too, even at long wavelengths. In a magnet one shift for all transitions is crude, and those within an ion's own shell, which colour many such crystals, are missing. Its magnetic order, with its orbitals, has less symmetry than the given structure, and so adds to any difference between polarisations. Domains, or warmth, would average that part out. With Pu, spin–orbit coupling could lower the edge by anything from almost nothing to about 1.2 eV, and no value from this spectrum is corrected for that. If p, d or f levels of Pu form a band edge, spin–orbit coupling mixes them, which can brighten a weak or forbidden transition, though not one that parity forbids, and can shrink the spread between polarisations. r²SCAN+rVV10 misplaces the f levels of Pu, so the transitions from or to them are unreliable.", "The order of its spins splits polarisations that the given structure makes alike, so the spread of the onsets is unsure, and the birefringence may owe something to that order.", "The remaining notes are on the crystal's structure and ground state.", "The ground state's moments on plutonium are the spins alone, without the orbital moments that spin–orbit coupling brings. The real moments on plutonium, and their order, may be quite different, or they may vanish.", "The magnetic order is undecided, since the lowest states are too close to rank with confidence.", "A distortion to a lower symmetry strains the crystal by up to 1.3% and shifts atoms by up to 0.05 Å, which is averaged out in the structure that is given."]}, "run_times": {"this_property": ["HSE06 single point with band energies (18 atoms, 18 k-points, bands at 4 k-points, spin-polarised): 12 min on 16 vCPUs (Intel Xeon).", "HSE06 single point with band energies (18 atoms, 18 k-points, bands at 4 k-points, spin-polarised): 9.2 min on 32 vCPUs (Intel Xeon).", "PBEsol+U single point, 2 runs (18 atoms, 9 k-points, spin-polarised): 26 to 41 s each on 4 vCPUs (Intel Xeon).", "PBEsol+U search for the lowest filling of the orbitals (18 atoms, 9 k-points, spin-polarised, light settings): 2.1 min on 4 vCPUs (Intel Xeon).", "r²SCAN+rVV10 single point with independent-particle optics, 2 runs (18 atoms, 75 k-points, spin-polarised): 69 s (1 k-point for the optics, 53 empty bands) and 16 min (120 empty bands, k·p interpolation between the k-points) on 16 vCPUs.", "Together these used 13 vCPU-hours."]}}